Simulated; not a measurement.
{"formula": "Sr6Co5O15", "space_group": "C2", "property": "refractive index and optical absorption", "method": {"name": "r²SCAN+U by independent particles, moved to HSE06's gap, without excitons, local fields, phonons or spin–orbit coupling", "program": "dft", "known_error": "We have no test on magnets, and in our tests on 54 other crystals with direct gaps over 1.2 eV, it missed the refractive index measured below the gap by 3% on average."}, "notes": ["In a magnet one shift for all transitions is crude, and those within an ion's own shell, which colour many such crystals, are missing.", "The onsets share the error of HSE06's gap. In our tests on 44 magnetic insulators of 3d metals, HSE06 missed the measured gap, mostly an edge of absorption, by 0.7 eV on average, and was usually too wide.", "Coordinates of k are in the reciprocal axes of the conventional cell.", "The remaining notes are on the crystal's structure and ground state.", "In our tests on oxides, the gap in r²SCAN with a U missed measured ones by 0.5 eV on average, and was about as often too wide as too narrow.", "r²SCAN+U can choose the wrong magnetic order, or give one to a crystal that really has none.", "With a U, an order of the d orbitals can distort a crystal far more than it really does."], "caution": "The crystal's structure or ground state is in some doubt; see the notes after the results.", "values": {"refractive_index_at_long_wavelengths": 2.24, "electronic_permittivity": 5.01, "refractive_index_at_589_nm": 2.42, "refractive_index_at_589_nm_by_polarisation": {"at 39° from c": 2.28, "along b": 2.29, "at 36° from a": 2.66}, "birefringence_at_long_wavelengths": 0.272, "birefringence_at_589_nm": 0.377, "abbe_number": null, "onset_of_direct_absorption_at_1_per_μm_eV": 2.44, "onset_above_band_gap_eV": 0.04, "onset_of_direct_absorption_at_10_per_μm_eV": 3.33, "direct_absorption_at_589_nm_per_μm": 0, "efficiency_of_an_ideal_solar_cell_0.5_μm_thick_by_direct_absorption_percent": 11.5}, "structure": {"cell": {"a": 9.965, "b": 9.522, "c": 6.892, "beta": 93.07}, "sites": [["Sr", "2a", 0, 0, 0], ["Sr", "2b", 0, 0.8281, 0.5], ["Sr", "4c", 0.1531, 0.2977, 0.8124], ["Sr", "4c", 0.1815, 0.4616, 0.3574], ["Co", "2a", 0, 0.6371, 0], ["Co", "4c", 0.0984, 0.1423, 0.4009], ["Co", "4c", 0.2036, 0.6413, 0.7998], ["O", "2b", 0, 0.2971, 0.5], ["O", "4c", 0.0409, 0.5371, 0.78], ["O", "4c", 0.077, 0.0639, 0.6544], ["O", "4c", 0.0818, 0.7832, 0.8514], ["O", "4c", 0.1232, 0.23, 0.1557], ["O", "4c", 0.1891, 0.6048, 0.059], ["O", "4c", 0.1931, 0.99, 0.2866], ["O", "4c", 0.2218, 0.7084, 0.5403]], "relaxed_in": "r²SCAN+U (U = 2.3 eV on Co)", "starting_structure": "a calculated one from the Materials Project"}, "ground_state": {"method": "r²SCAN+U", "program": "dft", "energy_above_hull_meV_per_atom": 0, "magnetic_order": "ferrimagnetic", "kind_of_order_is_decided_in_this_method": false}, "notes_on_the_results": {"notes": ["Every transition is moved up by 1.18 eV, which makes the least direct gap 2.44 eV, as in HSE06. The band gap in HSE06 is 2.40 eV, and without phonons nothing is absorbed between the two.", "The transition across r²SCAN+U's least direct gap, at a point near k = (0, 0, 0.3), is forbidden or nearly so: its Kane energy 2|p|²/m is under 0.01 eV. The first transition at that point whose mean Kane energy is 1 eV or more lies 2.81 eV higher.", "Up to 9 eV, the mean ε₂, smoothed, has peaks of 1.0 at 2.6 eV, 5.0 at 4.3 eV, 5.2 at 5.4 eV and 3.1 at 7.3 eV.", "The mean index rises by 0.1985 from 656 to 486 nm, for an Abbe number of 7.1, which doesn't count, since the crystal absorbs at or near those wavelengths.", "Sunlight (AM1.5G) offers 7.5 mA/cm² above the band gap of 2.40 eV, of which a film 500 nm thick on a mirror, with no reflection at its front, absorbs 6.0. With only the radiative loss of a perfect absorber with that gap, a film's efficiency would be 11.5%.", "The remaining notes are on the crystal's structure and ground state.", "The crystal's relaxation began in space group R32 with 26 atoms in the primitive cell, and didn't keep that symmetry.", "One compound that might be among its lowest competing phases, Sr₅Co₄O₁₂ (from the Materials Project, space group P-3c1, with 126 atoms in its primitive cell), went uncalculated, so the energy above the hull may be too low.", "The magnetic order is undecided, since the lowest states are too close to rank with confidence."]}, "run_times": {"this_property": ["HSE06 single point with band energies (26 atoms, 3×3×3 k-mesh, bands at 3 k-points, spin-polarised): 15 min on 16 vCPUs (AMD EPYC).", "r²SCAN+U single point with independent-particle optics, 2 runs (26 atoms, 128 k-points, spin-polarised): 4.1 min (1 k-point for the optics, 88 empty bands) and 45 min (128 empty bands) on 16 vCPUs (AMD EPYC).", "Together these used 17 vCPU-hours."]}}